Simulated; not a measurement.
{"formula": "Ca2YZn3", "space_group": "P4/mmm", "property": "optical response and colour of a metal", "method": {"name": "r²SCAN", "program": "dft", "known_error": "In our tests on 21 metals, its reflectance near 633 nm missed the measured one by 4 percentage points in the median, but by 19 to 28 in copper, TiN and AuAl₂, and in an earlier test by 38 in VN."}, "notes": ["The spectrum is that of independent particles, without local fields or spin–orbit coupling. The free electrons' damping isn't calculated, but taken as 0.1 eV. The transitions between bands are smeared by 0.1 eV, and their lifetimes, which would smooth peaks and dips, are left out.", "A reflectance is a flat surface's at normal incidence, and the colour is that of its mirror reflection in daylight. They and ε are means over polarisations. The film is free-standing and has that mean ε, and the sunlight is AM1.5G. The sphere is far smaller than the wavelength, and a value for a range is a mean over photon energy.", "The lowest plasmon is taken as the first energy at which ε₁ rises through zero with an ε₂ under 2, or under 5 if that zero is sharp. The strongest peak of energy loss can lie far higher. Over 8 eV ε₁ often grazes zero, so the plasmon can be many eV wide, and another zero could have counted. Its energy hasn't been tested against measurement."], "structure": {"cell": {"a": 3.619, "c": 10.869}, "sites": [["Ca", "2g", 0, 0, 0.3304], ["Y", "1a", 0, 0, 0], ["Zn", "1d", 0.5, 0.5, 0.5], ["Zn", "2h", 0.5, 0.5, 0.1552]], "relaxed_in": "r²SCAN", "starting_structure": "a calculated one from the Alexandria database"}, "values": {"unscreened_plasma_energy_of_free_electrons_eV": 4.84, "least_unscreened_plasma_energy_over_polarisations_eV": 4.29, "polarisation_of_plasmon_and_onset": "across c", "lowest_plasmon_eV": 12.05, "interband_onset_eV": null, "reflectance_percent": {"450 nm": 51, "550 nm": 50, "633 nm": 51, "650 nm": 51}, "permittivity_at_633_nm": {"ε1": -2.8, "ε2": 12}, "interband_ε2": {"0.5 eV": 68, "0.75 eV": 26, "1 eV": 15, "1.25 eV": 13, "1.5 eV": 11, "2 eV": 11, "3 eV": 9.1, "5 eV": 4.4}, "plasmonic_quality_−ε1/ε2_at_633_nm": 0.24, "colour_CIELAB": {"L*": 76, "a*": 0, "b*": -1, "C*": 1}, "sunlight_absorbed_by_an_opaque_piece_percent": 38, "daylight_through_a_10_nm_film_percent": 35, "width_of_hyperbolic_range_eV": 0.0, "absorption_of_a_small_sphere_in_water_um2_per_um3": {"400 to 700 nm": 24, "700 to 1350 nm": 8.4}, "mean_interband_ε2_from_800_to_2500_nm": 22}, "ground_state": {"method": "r²SCAN", "program": "dft", "energy_above_hull_meV_per_atom": 26, "magnetic_order": "none"}, "notes_on_the_results": {"notes": ["The free electrons' plasma energy is 4.84 eV (5.1 across c and 4.3 along c). The plasmon is given for light polarised across c, where the crystal conducts best. With the transitions between bands, the lowest plasmon lies at 12.05 eV, where that polarisation's ε₁ rises through zero and ε₂, with the free electrons' part, is 0.25.", "For light polarised across c, the ε₂ of the transitions between bands is already over 1 at 0.3 eV, the lowest energy that is looked at, so no onset is given. A clear window, in which it stays under 1 just above the plasmon, is looked for only where the plasmon lies under 5 eV.", "At 633 nm, depending on the polarisation, it reflects 50% across c and 52% along c, a contrast of 3 points by the unrounded values.", "The absorption of a small sphere of it in water has no strong, clear peak between 0.5 and 5 eV, but rises to 116 μm² per μm³ by 5 eV. The sphere's plasmon needs ε₁ near −3.5 and a small ε₂."]}, "run_times": {"this_property": ["r²SCAN single point with independent-particle optics (6 atoms, 432 k-points, 92 bands, k·p interpolation between the k-points): 55 s on 4 vCPUs (AMD EPYC)."]}}